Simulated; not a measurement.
{"film": "amorphous SnO₂", "defect": "one added H", "series": "Added H atoms in amorphous SnO₂, from site to site", "method": "Plane-wave PAW DFT in our DFT code, at the one k-point (¼, ¼, ¼) and at the film's own fixed lattice. r²SCAN found the structures, with the middle of a smooth cutoff at 330 eV in the searches and then at 540 eV. HSE06, DD-PBE0 and HISS are single points at those structures, at 510 eV. DD-PBE0 has 1/ε∞ = 0.259 of exact exchange, by the film's calculated ε∞, and HISS is a double range-separated hybrid. An even number of electrons was relaxed without spin, and then tested for a lower magnetic state in r²SCAN, but in the hybrids only at saddles with a narrow gap. \"HSE06, relaxed\" is no single point, but has each structure converged again in HSE06. At each charge DFT relaxed starting structures about the site, and for a full shell that stayed there a learned potential proposed more. The lowest form at the site was taken, which needn't be the lowest in the cell. Where hops were searched, it then settled, step by step, into any lower minimum that it reaches with its electrons kept, either over less than 0.2 eV or, if that minimum is no hop away, by a way no higher than its lowest hop. Values are for the settled form unless they say otherwise. H was searched throughout one sphere, of radius 3.5 Å about an O, so its forms lie at different places. At +1 it's a hydroxyl. At −1 it was searched as H⁻ on metal, and separately as a hydroxyl beside two electrons that metals trap within 4.2 Å of the H, and a level takes the lower of those in each method unless it says otherwise. That second search mostly began by drawing two metals together as the O between them made way, or by making room for a lone pair on any Sn, Sb or Ge. It had no learned potential, hops or settling, so how fast its form arises is unknown, and charge 0 wasn't started from it. A formation energy has the Fermi level at the conduction edge, counts O from ½O₂ and H from ½H₂ at rest, and has Kumagai and Oba's correction for a charge's images. A level (q/q′) is the Fermi level at which those charges tie. Levels are counted from the same method's conduction edge in the perfect cell, with its atoms at rest, so a negative one is in the gap and a positive one in the band. That edge is at Γ, from a 2×2×2 mesh. Electrons that spread over more than a quarter of the atoms are the band's, and give no value. Atoms' shares and charges, lengths and harmonic wavenumbers are r²SCAN's. A free energy adds the ideal gas and three modes for each atom that comes or goes, and no other change in the film's vibrations or edges. To see whether the glass itself had relaxed, each full shell's form was undone, with any missing O put back in the best of up to 25 holes. A form one hop away wasn't, and may include such a gain. It's the end of one of the lowest few hops, and others may end lower. A metal counts as bonded to O and to H within 2.6 and 2.35 Å for Sn. A bond to O is broken or made if it passes that by 0.15 Å on both sides. Coordinates are in Å from the O, the vacant site, the H or the middle of two H.", "film's_making": "The film is modelled by 6 cubic and periodic cells of 156 atoms, with no surface and no hydrogen of their own. They're fully oxidised (Sn at +4), so no cation dopes them, and they have no carriers. A learned potential cooled each from a melt, at 30 K/ps from 1,900 to 700 K, at no pressure. r²SCAN relaxed the cells to zero pressure, though a cube keeps a shear stress, mostly of 1 to 2 GPa, and aged them: it put a vacancy (neutral, and +2) or a proton at each O, or a hydride beside each metal atom, relaxed, undid that and relaxed again, and kept forms that were over 0.04 eV lower with no O–O or metal–metal bond. A wider search can still find lower ones. A sputtered or ALD film isn't made so, and its structure may differ.", "known_errors": "A random sample of defects was repeated, across some tens of amorphous oxides of In or Sn with various other cations. At the same structures, 34 r²SCAN levels differed in VASP by 0.03 eV, and 70 formation energies by 0.05 (root mean squares; 2 and 4% of the gap). From each method's conduction edge, 136 levels lay on average 0.53 eV higher in r²SCAN than in the RPA with G₀W₀'s edge, and 0.38 higher in HSE06 (20 and 14% of G₀W₀'s gap). DD-PBE0's and HISS's differed from the RPA's by 2 and 4% of it (root mean squares), though their gaps are 19 and 23% wider. None of those was a one-electron level, or that of a hydroxyl's own search. At 16 sites in ten oxides with other cations than In, Ga and Zn, about 50% more starts were added to r²SCAN's search for a hydroxyl at −1. Fourteen kept their energy within 0.05 eV. One came out 0.09 eV higher, and one 0.74 lower, which lowers its level by about a third of r²SCAN's gap. The following tests are of the same methods in amorphous In–Ga–Zn oxides. At 34 sites r²SCAN's search was repeated with twice the effort and another seed. Of their 60 forms, 49 kept their energy within 0.05 eV. Seven came out lower, by up to 0.4 eV (about 30% of r²SCAN's gap), and four higher, by up to 0.75. Forms in five compositions were relaxed again in cells eight times as large, in r²SCAN at the lower cutoff and with no new search. Some bare vacancies then gave their electrons to the band, and fell by 0.4 to 1.5 eV (30% of r²SCAN's gap or more), so the small cell can hold forms that a film wouldn't. They were all three neutral ones whose filled level lay within 0.3 eV of the conduction edge, three of 13 from there to 0.7, and seven of nine at +1 within 0.6, but none of 13 deeper forms. With electrons kept at the defect, 39 levels moved by 0.05 eV (root mean square; 4% of that gap), and 81 formation energies by 0.06, but 20 others, in which more than five atoms move over 0.5 Å, by 0.18 (15%). Those tests were made before the hydroxyl was searched at −1. With about twice the starts its energy stayed within 0.05 eV at 17 of 24 sites, fell at six, by up to 0.3 eV (about 25% of r²SCAN's gap), and rose at one, by 0.4. A site then also starts from the whole cell's other minima, which lowered about one in eight, by a median of 0.3 eV and up to 1.2. Others may be missed by as much. In cells eight times as large, 20 forms with two electrons trapped beside one H were relaxed again too. Five of the nine whose filled level lay over r²SCAN's conduction edge or within 0.3 eV of it gave them to the band, but none of 11 deeper ones. With their electrons kept, their levels moved by 0.05 eV (root mean square; 3% of r²SCAN's gap). With the hydroxyl, 13 r²SCAN levels differed in VASP by 0.02 eV (2% of the gap), and 11 lay on average 0.57 eV over the RPA's, HSE06's 0.36 over, DD-PBE0's 0.04 under and HISS's 0.06 over (19, 12, 1 and 2% of G₀W₀'s gap). The correction for images puts its whole charge at the H, which by a model of two point charges lowers its level by about 0.02 eV.", "lab_check": "Nothing that this method gives for defects in this film has been checked against measurements. Against six measured amorphous oxides with Sn or Mg, HSE06's gaps were on average 31% too narrow, and HISS's and DD-PBE0's 12 and 15% off (root mean squares). What follows is of the same method in oxides of In, Ga and Zn alone. We found no measured thermodynamic level or formation energy of this defect in an amorphous film, so those and their trends with composition are unchecked. r²SCAN and HSE06 make H a shallow donor in crystalline ZnO, In₂O₃ and β-Ga₂O₃, as H or muonium is observed to be, while DD-PBE0 and HISS put its (+1/−1) level 0.3 eV under β-Ga₂O₃'s conduction edge. In dense amorphous InGaZnO₄ each method makes the lowest H⁺ stabler than the lowest H⁻ up to the conduction edge, in all eight cells, and in HSE06 no neutral atom was stable at any of 58 sites, as measured carriers and muons imply. A hydroxyl beside two trapped electrons, which was searched after that check, is stabler than the cell's lowest H⁺ at the edge in one of them in DD-PBE0 and HISS, and in none in r²SCAN or HSE06. With no bar set, H⁻'s filled level there (at the 50 or so sites where it stood out from the valence band) was on average 27% shallower in HSE06 than a measured state that grows with H but may be OH's, and 3 to 6% deeper in HISS and DD-PBE0. Five of hydrogen's harmonic wavenumbers in crystalline ZnO and In₂O₃ were 5.3% from measured ones in r²SCAN (root mean square, with the stretches' anharmonicity taken out), which just misses our bar of 5%. HSE06's gap of amorphous InGaZnO₄ is 21% under measured ones, and DD-PBE0's and HISS's are 8 to 9% over.", "cell": {"atoms": "Sn52 O104", "side_Å": 12.68, "film's_density_g/cm³": 6.41}, "site": "cell 1, site 103, an O that was chosen at random, apart from its cell's others", "cell's_gap_eV": {"r²SCAN": 0.97, "HSE06": 1.98, "DD-PBE0": 2.77, "HISS": 2.97, "HSE06, relaxed": 2.14}, "calculated_static_permittivity_in_the_correction": 13.4, "charges": [{"charge": "+1", "starting_structures": "61, of which 10 went to another place or bonding", "hydrogen_is": "a hydroxyl", "hydrogen": [{"nearest_O_Å": 1.065, "next_O_Å": 1.35, "between_those_O_Å": 2.42, "nearest_O's_metals": "Sn at 1.99 Å (6 O), Sn at 2.06 Å (6 O)", "Bader_charge_e": 0.65}], "from_the_chosen_site_Å": 2.6, "film's_change": {"furthest_move": "O by 1.02 Å", "move_over_0.5_Å": "1 O", "bonds_broken": "1 Sn–O"}, "atoms_within_3.5_Å_xyz": "H 0.00 0.00 0.00; O -0.12 -0.43 -0.97; O 0.10 0.47 1.26; O 2.37 -0.55 0.20; Sn -1.73 0.45 -1.73; O -2.43 0.79 0.33; Sn 1.43 -0.81 2.00; Sn 1.56 -1.52 -1.47; O 0.91 -2.56 0.31; Sn -1.21 1.90 1.66; O -0.02 2.22 -1.75", "H's_wavenumbers_cm⁻¹": [1926, 1552, 991], "formation_energy_eV": {"r²SCAN": -1.81, "HSE06": -1.73, "DD-PBE0": -1.39, "HISS": -1.41, "HSE06, relaxed": -1.66}, "of_which_the_images'_correction_in_r²SCAN_eV": 0.1, "to_add_for_a_free_energy_eV": {"for its H, against 0.05 bar of H₂": {"100 °C": 0.4, "250 °C": 0.52}}}, {"charge": "0", "searched_without": "any start from the hydroxyl beside trapped electrons, which with one electron may be a form too, and the lowest", "starting_structures": "2, of which 2 gave electrons to the conduction band", "no_form": "r²SCAN found none here, and the hybrids weren't tried."}, {"charge": "−1", "searched_as": "H⁻ on metal", "starting_structures": "44, of which 20 gave electrons to the conduction band and 1 went to another place or bonding", "hydrogen_is": "H on metal", "hydrogen": [{"nearest_O_Å": 2.356, "its_metals": "Sn at 1.71 Å (5 O)", "Bader_charge_e": -0.32}], "from_the_chosen_site_Å": 2.96, "film's_change": {"furthest_move": "Sn by 0.42 Å", "bonds_broken": "1 Sn–O"}, "atoms_within_3.5_Å_xyz": "H 0.00 0.00 0.00; Sn -1.29 0.02 1.12; O -0.37 0.52 -2.27; O -0.47 -2.19 -1.34; O -0.76 -1.92 1.62; O -0.11 1.16 2.40; O -1.97 1.84 -0.15; O 1.17 2.52 0.13; O -2.76 -0.92 -0.12; Sn 1.34 1.82 -1.84; O 1.94 -2.19 -0.15; O 2.67 0.56 -1.15; Sn -1.98 -1.28 -2.10; Sn 1.06 -2.73 1.60", "H's_wavenumbers_cm⁻¹": [1916, 748, 653], "highest_filled_Kohn–Sham_level_with_over_8%_on_H,_where_near_or_over_the_valence_edge_eV": {"r²SCAN": -0.91, "HSE06": -1.71, "DD-PBE0": -2.47, "HISS": -2.5, "HSE06, relaxed": -1.78}, "formation_energy_eV": {"r²SCAN": 1.35, "HSE06": 1.29, "DD-PBE0": 0.94, "HISS": 0.9, "HSE06, relaxed": 1.23}, "of_which_the_images'_correction_in_r²SCAN_eV": 0.11, "a_lower_form_one_hop_away": {"hop": "from H on metal to a hydroxyl", "barrier_in_r²SCAN_eV": 0.46, "formation_energy_eV": {"r²SCAN": 0.34, "HSE06": 0.2, "DD-PBE0": -0.13, "HISS": -0.05}}, "to_add_for_a_free_energy_eV": {"for its H, against 0.05 bar of H₂": {"100 °C": 0.32, "250 °C": 0.44}}}, {"charge": "−1", "searched_as": "a hydroxyl beside two trapped electrons", "starting_structures": "127, of which 66 gave electrons to the conduction band, 12 went to another place or bonding and 8 trapped their charge elsewhere in the film", "hydrogen_is": "a hydroxyl", "hydrogen": [{"nearest_O_Å": 1.035, "next_O_Å": 1.47, "between_those_O_Å": 2.48, "nearest_O's_metals": "Sn at 2.09 Å (5 O), Sn at 2.21 Å (6 O)", "Bader_charge_e": 0.63}], "trapped_electrons": {"of_the_highest_filled_level": "Sn with 5 O has 32% (and gains 0.94 e)"}, "from_the_chosen_site_Å": 2.63, "film's_change": {"furthest_move": "O by 1.73 Å", "move_over_0.5_Å": "3 O and 1 Sn", "bonds_broken": "2 Sn–O", "bonds_made": "2 Sn–O"}, "atoms_within_3.5_Å_xyz": "H 0.00 0.00 0.00; O -0.01 -0.46 0.93; O 0.43 0.55 -1.29; Sn 1.87 0.00 1.69; O 1.72 -1.84 -0.34; O -1.89 1.74 -0.09; Sn 0.00 -2.58 0.32; Sn -1.13 1.47 -2.04; O 2.78 0.53 -0.05; Sn 2.10 -0.45 -1.85; O -1.39 -2.42 -1.04; Sn -0.28 2.87 1.15; O -2.00 -0.24 -2.53; O 0.75 -0.92 3.23; O -3.38 -0.61 0.32; O 0.88 -1.70 -2.93", "H's_wavenumbers_cm⁻¹": [2433, 1281, 1145], "trapped_electrons'_Kohn–Sham_level_eV": {"r²SCAN": -0.18, "HSE06": -0.65, "DD-PBE0": -1.35, "HISS": -1.09, "HSE06, relaxed": -0.85}, "formation_energy_eV": {"r²SCAN": 0.34, "HSE06": 0.24, "DD-PBE0": -0.09, "HISS": 0.09, "HSE06, relaxed": 0.17}, "of_which_the_images'_correction_in_r²SCAN_eV": 0.07, "to_add_for_a_free_energy_eV": {"for its H, against 0.05 bar of H₂": {"100 °C": 0.42}}, "relaxed_at_+1,_in_r²SCAN_at_the_lower_cutoff": {"over_the_form_given_at_+1_eV": 1.54, "film's_furthest_atom_from_its_first_place_Å": 1.61}}], "level_(+1/−1)_from_the_conduction_edge_eV": {"r²SCAN": 1.07, "HSE06": 0.98, "DD-PBE0": 0.65, "HISS": 0.75, "HSE06, relaxed": 0.91}, "that_level_with_each_form_at_−1_eV": {"searched as H⁻ on metal": {"r²SCAN": 1.58, "HSE06": 1.51, "DD-PBE0": 1.16, "HISS": 1.16, "HSE06, relaxed": 1.45}, "searched as a hydroxyl beside two trapped electrons": {"r²SCAN": 1.07, "HSE06": 0.98, "DD-PBE0": 0.65, "HISS": 0.75, "HSE06, relaxed": 0.91}}, "that_level_with_the_lower_forms_one_hop_away_eV": {"r²SCAN": 1.07, "HSE06": 0.96, "DD-PBE0": 0.63, "HISS": 0.68, "HSE06, relaxed": 0.91}, "stable_charge_at_the_conduction_edge,_before_any_hop": {"r²SCAN": "+1", "HSE06": "+1", "DD-PBE0": "+1", "HISS": "+1", "HSE06, relaxed": "+1"}, "those_methods_agree_on_it": true, "notes": ["At charge +1, the film doesn't go back once the defect is undone, but in r²SCAN stays 0.29 eV over where it began.", "In the second form at −1, in r²SCAN, the highest filled level lies over the conduction edge or within 0.3 eV of it, so in a larger cell the band may take its electrons.", "In the second form at −1, the film doesn't go back once the defect is undone, but in r²SCAN stays 1.16 eV over where it began."], "note_on_the_runs": "A run of rough relaxations has up to four, with the time of all and the steps of the longest.", "run_times": ["rough r²SCAN relaxations of a search, in our DFT code, 67 runs (156 to 157 atoms): 56 to 3,874 s each on 4 vCPUs (AMD EPYC, Intel Xeon).", "relaxations with a learned potential, and not DFT, 2 runs (157 atoms): 5 to 8 s each on one shared H100.", "r²SCAN relaxation and single point, in our DFT code, 6 runs (156 to 157 atoms): 161 to 462 s each on 8 vCPUs (AMD EPYC, Intel Xeon).", "single points in HSE06, DD-PBE0, HISS, with the search for lower states, in our DFT code, 3 runs (157 atoms): 594 to 1,485 s each on 16 vCPUs (AMD EPYC, Intel Xeon).", "HSE06 relaxation and single point, in our DFT code, 3 runs (157 atoms): 322 to 452 s each on 16 vCPUs (AMD EPYC).", "r²SCAN force constants by finite differences, in our DFT code, 3 runs (157 atoms): 342 to 741 s each on 8 vCPUs (Intel Xeon).", "the molecule H₂ in each method, in our DFT code (2 atoms): 61 s on one H200.", "single points in HSE06, DD-PBE0, HISS, with the search for lower states, in our DFT code (156 atoms): 46 s on one H100.", "HSE06 relaxation and single point, in our DFT code (156 atoms): 20 s on one H100.", "single points in r²SCAN, HSE06, DD-PBE0, HISS, with the search for lower states, in our DFT code (156 atoms): 149 s on one H100.", "single points in HSE06, with the search for lower states, in our DFT code (156 atoms): 34 s on one H100."]}